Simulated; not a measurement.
{"material": "amorphous Nb₅₃Ta₄₇ oxide", "family": "optical oxide films and glasses", "design": {"base": "Nb", "second": "Ta", "second_percent": 47, "third": null, "third_percent": 0, "fourth": null, "fourth_percent": 0}, "nominal_atomic_percent": {"Nb": 15.14, "O": 71.43, "Ta": 13.43}, "method": "One cell of this glass, which learned potentials quenched from the melt and DFT then relaxed. One cell's values scatter about the glass's. Springs kept the hot anions from pairing. So fast a quench leaves more disorder than a real glass has, and the composition may really crystallise or unmix. VASP then calculated the cells in r²SCAN+rVV10 at one k-point, without spin. A cell counts as relaxed if no force is over 0.15 eV/Å. A learned potential proposes how the ions follow a strain or a field, and directions in which it slides are pinned. That can leave one cell's modulus a fifth too high. The moduli are Voigt's averages, an upper bound. Neighbours are counted within 1.32 times the cation's usual distance to its three nearest anions, and their means are over the cations. The mean bond length averages each kind of bond's median. The formation energy is from the elements' crystals and molecules, whose runs had their own cutoff and k-meshes, with no correction. The electrons' responses are plain r²SCAN's. The spectrum is of independent electrons on a finer mesh, with the empty bands raised by HSE06's shift. Tauc's line is fitted where α is 30,000 to 200,000 per cm, and no gap is given where it ends well below the cells' lowest transitions. The index is at 633 nm, from ε∞ in a finite field, with that spectrum's dispersion.", "check_against_measurements": {"summary": "Against measurements on dense films and bulk glasses of oxides and oxynitrides, this method's mean error, and its root-mean-square error in a change, were: density 1% low and 5% (45 cases); Young's modulus 18% low and 21% (29 cases); index 1% high and 3% (34 cases); dielectric constant κ 3% low and 37% (76 cases); Tauc gap 13% low and 23% (31 cases, and 1 with no value). Over amorphous materials of all sorts, they were 1% high and 2% for 50 bond lengths, and 1% high and 13% for 53 coordination numbers. No formation energy or thermal conductivity was compared.", "properties": {"density": {"bar": "met", "least_change_taken_as_resolved": "12%"}, "Young's modulus": {"bar": "missed, with an error in a change of 21% (23% among films), against a bar of 11% and 64% for predicting no change", "least_change_taken_as_resolved": "26%"}, "refractive index": {"bar": "missed, with an error in a change of 4.1% among films, against a bar of 3.5% and 19% for predicting no change", "least_change_taken_as_resolved": "7%"}, "dielectric constant κ": {"bar": "missed, with an error in a change of 37% (45% among films), against a bar of 15% and 90% for predicting no change", "least_change_taken_as_resolved": "57%"}, "Tauc gap": {"bar": "missed, with an error in a change of 23%, against a bar of 9% and 39% for predicting no change", "least_change_taken_as_resolved": "26%"}, "mean bond length": {"bar": "missed, with an error in a change of 2.7% among films, against a bar of 2% and 22% for predicting no change", "least_change_taken_as_resolved": "4%"}, "mean coordination number": {"bar": "missed, with an error in a change of 13% (15% among films), against a bar of 10% and 69% for predicting no change", "least_change_taken_as_resolved": "17%"}}}, "atoms_in_the_cell": {"Nb": 15, "O": 70, "Ta": 13}, "density_g_per_cm3": 5.488, "youngs_modulus_gpa": 65.493, "mean_coordination": 5.464, "mean_bond_length_angstrom": 1.956, "formation_energy_ev_per_atom": -2.895, "bulk_modulus_gpa": 43.57, "shear_modulus_gpa": 26.208, "failures": [], "structure_from_the_learned_potential": {"cubic_cell_side_angstrom": 11.378, "positions_angstrom": {"Nb": [[8.012, 7.825, 0.333], [5.971, 10.839, 7.883], [9.169, 1.354, 8.88], [7.961, 4.454, 10.386], [7.079, 2.078, 5.736], [2.543, 8.361, 11.174], [2.919, 5.117, 0.653], [9.917, 0.679, 5.343], [1.132, 1.775, 7.514], [3.342, 9.549, 2.353], [3.897, 0.899, 10.056], [3.893, 6.817, 3.797], [5.936, 3.793, 2.277], [3.602, 4.05, 8.305], [10.903, 6.595, 0.178]], "O": [[9.944, 10.789, 8.772], [4.989, 8.242, 2.58], [8.781, 5.394, 8.8], [4.308, 2.6, 9.28], [2.233, 11.059, 2.853], [0.248, 1.651, 1.21], [3.471, 5.028, 10.13], [7.681, 9.477, 10.844], [3.875, 9.55, 0.431], [2.835, 8.37, 3.836], [9.164, 5.101, 4.459], [11.335, 0.32, 6.761], [9.523, 10.218, 5.83], [6.098, 1.983, 2.042], [1.772, 8.873, 1.488], [6.992, 3.551, 3.95], [11.045, 0.448, 3.868], [10.634, 3.266, 3.093], [8.832, 6.106, 11.237], [8.935, 0.869, 10.769], [2.832, 0.958, 0.02], [9.623, 3.564, 0.035], [2.051, 2.161, 5.959], [3.504, 8.1, 6.883], [5.657, 0.65, 10.897], [7.121, 4.26, 0.917], [3.451, 7.726, 9.459], [4.414, 10.702, 8.871], [4.438, 5.848, 8.035], [1.168, 4.611, 4.688], [1.821, 3.617, 8.163], [2.008, 2.505, 3.437], [6.233, 4.939, 9.886], [8.601, 1.297, 6.944], [5.955, 7.69, 8.806], [5.262, 7.83, 5.025], [6.193, 9.304, 6.895], [4.357, 4.057, 1.115], [5.954, 1.115, 7.025], [2.971, 5.891, 2.449], [5.948, 5.794, 3.462], [9.97, 7.966, 7.765], [10.062, 8.219, 0.325], [7.378, 11.269, 8.995], [4.041, 3.581, 6.541], [1.431, 9.019, 9.789], [3.423, 5.664, 5.154], [4.752, 10.947, 2.579], [10.606, 5.033, 6.653], [6.38, 7.119, 11.262], [2.261, 0.9, 8.596], [1.457, 6.701, 0.18], [10.793, 5.481, 1.644], [3.937, 6.868, 0.277], [7.547, 11.248, 1.638], [10.802, 2.127, 8.657], [1.035, 6.673, 7.866], [7.401, 3.786, 6.299], [7.839, 7.227, 4.645], [1.364, 4.027, 0.602], [10.643, 2.5, 5.712], [5.718, 1.324, 4.594], [0.97, 9.384, 7.15], [8.295, 1.181, 4.437], [7.794, 8.082, 2.112], [8.052, 2.844, 9.355], [6.939, 10.077, 4.036], [6.475, 6.064, 6.42], [11.085, 5.8, 9.855], [4.32, 3.579, 3.706]], "Ta": [[10.76, 4.156, 4.872], [10.522, 9.785, 7.374], [4.994, 6.487, 9.998], [1.076, 1.109, 2.791], [7.31, 5.302, 4.87], [2.955, 3.694, 4.884], [2.065, 8.141, 8.088], [10.988, 3.523, 1.246], [6.652, 8.285, 3.691], [10.379, 6.122, 8.122], [7.389, 11.299, 11.165], [5.322, 7.421, 7.02], [6.296, 0.335, 3.101]]}}, "structure_relaxed_by_dft": {"cubic_cell_side_angstrom": 11.376, "positions_angstrom": {"Nb": [[8.014, 7.833, 0.332], [5.961, 10.836, 7.885], [9.148, 1.344, 8.885], [7.955, 4.464, 10.372], [7.069, 2.085, 5.742], [2.559, 8.359, 11.182], [2.908, 5.13, 0.656], [9.906, 0.672, 5.335], [1.123, 1.782, 7.528], [3.35, 9.548, 2.367], [3.897, 0.91, 10.061], [3.905, 6.804, 3.805], [5.93, 3.785, 2.266], [3.602, 4.055, 8.308], [10.894, 6.581, 0.176]], "O": [[9.951, 10.797, 8.781], [4.988, 8.23, 2.572], [8.781, 5.409, 8.802], [4.311, 2.61, 9.292], [2.213, 11.063, 2.79], [0.257, 1.647, 1.164], [3.466, 5.047, 10.129], [7.653, 9.47, 10.83], [3.872, 9.574, 0.443], [2.858, 8.367, 3.857], [9.178, 5.087, 4.411], [11.322, 0.32, 6.751], [9.521, 10.211, 5.827], [6.085, 1.981, 2.043], [1.798, 8.815, 1.522], [6.998, 3.554, 3.945], [11.041, 0.452, 3.862], [10.68, 3.222, 3.089], [8.83, 6.101, 11.244], [8.93, 0.884, 10.779], [2.837, 0.978, 0.037], [9.609, 3.577, 0.016], [2.038, 2.165, 5.971], [3.512, 8.117, 6.883], [5.647, 0.654, 10.914], [7.111, 4.26, 0.895], [3.464, 7.735, 9.467], [4.418, 10.692, 8.884], [4.427, 5.851, 8.018], [1.182, 4.611, 4.689], [1.817, 3.625, 8.164], [2.036, 2.498, 3.441], [6.211, 4.922, 9.859], [8.581, 1.284, 6.935], [5.967, 7.682, 8.805], [5.262, 7.833, 5.029], [6.184, 9.3, 6.894], [4.349, 4.065, 1.116], [5.945, 1.12, 7.034], [2.962, 5.895, 2.449], [5.949, 5.811, 3.465], [9.98, 7.969, 7.776], [10.061, 8.214, 0.31], [7.378, 11.287, 8.999], [4.039, 3.561, 6.547], [1.429, 9.009, 9.799], [3.43, 5.667, 5.174], [4.762, 10.943, 2.626], [10.603, 5.035, 6.639], [6.388, 7.094, 11.264], [2.251, 0.901, 8.607], [1.454, 6.7, 0.178], [10.786, 5.465, 1.648], [3.941, 6.88, 0.289], [7.547, 11.246, 1.643], [10.781, 2.13, 8.638], [1.05, 6.657, 7.87], [7.44, 3.788, 6.298], [7.845, 7.221, 4.65], [1.359, 4.035, 0.594], [10.613, 2.495, 5.699], [5.699, 1.337, 4.605], [0.986, 9.391, 7.154], [8.266, 1.164, 4.427], [7.788, 8.075, 2.113], [8.042, 2.848, 9.348], [6.947, 10.067, 4.052], [6.471, 6.051, 6.413], [11.088, 5.779, 9.855], [4.336, 3.607, 3.708]], "Ta": [[10.764, 4.156, 4.867], [10.534, 9.8, 7.376], [5.008, 6.486, 9.993], [1.067, 1.127, 2.764], [7.321, 5.294, 4.869], [2.957, 3.689, 4.883], [2.072, 8.14, 8.095], [10.979, 3.513, 1.228], [6.653, 8.275, 3.692], [10.393, 6.13, 8.117], [7.378, 11.299, 11.164], [5.32, 7.419, 7.011], [6.319, 0.337, 3.129]]}}, "run_times": ["melt and quench on the learned potential PET-MAD-S 1.6 (with VASP's single points, to correct its pressure), 5 runs (98 atoms): 7,313 to 8,286 s each on 4 vCPUs (AMD EPYC).", "r²SCAN+rVV10 relaxation in VASP, 6 runs (98 atoms): 342 to 1,581 s each on 16 vCPUs (AMD EPYC).", "r²SCAN response to a field in VASP, 4 runs (98 atoms): 1,328 to 3,802 s each on 16 vCPUs (AMD EPYC, Intel Xeon).", "r²SCAN response to a field in VASP (again, by damped steps, as the Born charges had missed their sum rule), 2 runs (98 atoms): 6,136 to 6,689 s each on 16 vCPUs (AMD EPYC).", "r²SCAN+rVV10 force constants in VASP, 4 runs (98 atoms): 572 to 1,196 s each on 16 vCPUs (AMD EPYC, Intel Xeon).", "r²SCAN+rVV10 elastic constants in VASP, 6 runs (98 atoms): 1,149 to 1,947 s each on 16 vCPUs (AMD EPYC, Intel Xeon).", "HSE06 levels in VASP, 4 runs (98 atoms): 222 to 351 s each on 16 vCPUs (AMD EPYC, Intel Xeon).", "r²SCAN optical spectrum in VASP, 4 runs (98 atoms): 706 to 1,105 s each on 16 vCPUs (AMD EPYC, Intel Xeon).", "melt and quench on the learned potential PET-MAD-S 1.6 (98 atoms): 7,165 s on 4 vCPUs (AMD EPYC)."]}